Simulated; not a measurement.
{"formula": "ScCuSi", "space_group": "P-62m", "property": "Bader charges", "method": {"name": "r²SCAN, with Bader's analysis of the density", "program": "our DFT code", "known_error": "In our tests on over 100 crystals, our DFT code's and VASP's mean charges of an element differed by 0.01 e in the median, and by about 0.3 e at most, in perchlorates, where our DFT code's match a calculation with all the electrons."}, "notes": ["Sites are numbered by element in the order of the structure's list, and are given only where an element's atoms differ by 0.05 e or more.", "A Bader charge is not an oxidation state: in a salt it's usually smaller, and in an alloy it also counts how the atoms share the space.", "Our own script averages the atoms' charges, and gives any maximum of the density on a bond between two like atoms of a non-metal or metalloid to those atoms.", "Electrons between the atoms, as in an electride, count as an atom's unless the density has a maximum there."], "structure": {"cell": {"a": 6.381, "c": 3.935}, "sites": [["Sc", "3f", 0.431, 0, 0], ["Cu", "3g", 0.758, 0, 0.5], ["Si", "1a", 0, 0, 0], ["Si", "2d", "1/3", "2/3", 0.5]], "relaxed_in": "r²SCAN", "starting_structure": "a calculated one from the Materials Project"}, "values": {"mean_charges_e": {"Sc": 1.54, "Cu": -0.38, "Si": -1.16}, "charges_of_unlike_sites_e": {"Si1": -0.84, "Si2": -1.32}, "mean_basin_volumes_Å3": {"Sc": 10.8, "Cu": 14.8, "Si": 20.7}}, "ground_state": {"method": "r²SCAN", "program": "our DFT code", "energy_above_hull_meV_per_atom": 0, "magnetic_order": "none"}, "run_times": {"this_property": ["Our DFT code, r²SCAN single point with Bader charges (9 atoms, 832 k-points): 15 s on 4 vCPUs (AMD EPYC)."]}}